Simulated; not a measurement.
{"formula": "Ca2RhIr3Sn4", "space_group": "P-4m2", "property": "orbital make-up of the electronic states", "method": {"name": "r²SCAN, with Löwdin's projections of the states", "program": "our DFT code", "known_error": "In our tests on 61 crystals, our DFT code and VASP agreed within 0.05 eV on a centre and 1 point on a share nine times in ten, but another choice of orbitals often changes a share by 10 to 60% of itself, and typically moves a centre by 0.1 eV, or by 0.3 for an early metal's d and 0.7 for a metal's p."}, "notes": ["Our DFT code projects the states on free atoms' orbitals, made orthogonal by Löwdin's method, and our own script averages over energy, so counts and shares are approximate.", "A shell's centre is the mean energy of the middle 80% of its filled states, over all its element's atoms, and its marks are the means around their 10% and 90% points. Its count includes its share of the bonds, so a formally empty shell has one too.", "Energies are from the Fermi level, and states are counted down to −12 eV, or −17 for Sn 5s and Sn 5p. A shell may have gaps between its marks, so its centre is a mean and needn't be a level. Weight in a distant band can pull a mark far out, and the centre too.", "Densities of states are of both spins, and are converged to about 5%, except beside narrow peaks and in dips. Those at the Fermi level are averaged over about 0.1 eV, so beside a steep edge they take in its tail.", "The rest of the states lies in shells that aren't named, such as most elements' outer s, or in no orbital, as between the atoms. Most metals' empty p shells aren't projected on, so their neighbours' counts and shares take in part of that weight.", "The empty d shell of Ca is projected on for the shares, and not for the counts.", "The d shell of Ca is wide enough to take in part of the neighbours' states, so its weight at the Fermi level can be too high.", "These states are calculated without spin–orbit coupling, which would split Ir 5d and Sn 5p."], "structure": {"cell": {"a": 4.432, "c": 10.917}, "sites": [["Ca", "2g", 0, 0.5, 0.241], ["Rh", "1a", 0, 0, 0], ["Ir", "1b", 0.5, 0.5, 0], ["Ir", "2g", 0, 0.5, 0.6338], ["Sn", "1c", 0.5, 0.5, 0.5], ["Sn", "1d", 0, 0, 0.5], ["Sn", "2g", 0, 0.5, 0.8721]], "relaxed_in": "r²SCAN", "starting_structure": "a calculated one from the Alexandria database"}, "values": {"filled_shells": {"Rh 4d": {"electrons_per_atom": 8.6, "centre_eV": -2.42, "lower_mark_eV": -4.2, "upper_mark_eV": -1.3}, "Ir 5d": {"electrons_per_atom": 8.3, "centre_eV": -2.6, "lower_mark_eV": -4.5, "upper_mark_eV": -1.2}, "Sn 5s": {"electrons_per_atom": 1.4, "centre_eV": -8.07, "lower_mark_eV": -10.0, "upper_mark_eV": -3.2}, "Sn 5p": {"electrons_per_atom": 2.8, "centre_eV": -3.57, "lower_mark_eV": -6.3, "upper_mark_eV": -0.8}}, "states_at_the_fermi_level_per_eV_per_atom": 0.46, "mean_states_per_eV_per_atom_in_ranges_from_the_fermi_level": {"−1.5 to 0 eV": 0.52, "−0.3 to 0 eV": 0.43, "0 to 0.3 eV": 0.51, "0 to 1.5 eV": 0.48}, "shares_at_the_fermi_level_percent": {"Sn 5p": 33, "Ir 5d": 32, "Ca 3d": 14, "Rh 4d": 8, "Sn 5s": 4, "the rest": 10}, "states_at_the_fermi_level_per_eV_per_atom_of_its_element": {"Ca 3d": 0.32, "Rh 4d": 0.35, "Ir 5d": 0.48, "Sn 5s": 0.045, "Sn 5p": 0.37}}, "ground_state": {"method": "r²SCAN", "program": "our DFT code", "energy_above_hull_meV_per_atom": 21, "magnetic_order": "none"}, "notes_on_the_results": {"notes": ["Within 1.5 eV of the Fermi level the density of states, per eV and atom and averaged over about 0.1 eV, is highest (1.10) at the lower end of that range. Within 1.5 eV of the Fermi level it is lowest (0.40) at −0.30 eV."]}, "run_times": {"this_property": ["Our DFT code, r²SCAN single point with density of states, 2 runs (10 atoms, 256 k-points, 1,350-point k-mesh for the density of states): 37 to 39 s each on 16 vCPUs (AMD EPYC).", "Of these, the runs added for the analysis of the shells (methods run: r²SCAN) used 9.9 vCPU-minutes.", "Of these, the runs added for the analysis of the Fermi level (methods run: r²SCAN) used 10 vCPU-minutes.", "A calculation may also rest on runs that weren't added for it."]}}